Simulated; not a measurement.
{"step": "Si–H → H in one of that atom's back bonds, in a cell of charge −1", "site": "a dangling bond on Si, backed by three Si", "place": "1.0 Å into the Si from interface 2, Si(001) under Si₂N₂O", "stack": "Si₂N₂O on Si(001)", "series": ["H that leaves one passivated site, to end in a back bond (at H120, a dangling bond on Si, backed by three Si) in a stack of Si₂N₂O on Si(001), by the charge"], "model": "The clean cell has 244 atoms and is 11.5 × 11.5 Å in the plane. It repeats 18 Å of Si and 10 Å of amorphous Si₂N₂O, with no vacuum. In the plane the Si has r²SCAN's lattice constant (a = 5.444 Å). The film is one small, fully bonded network of about 2.9 g/cm³, which stands in for the glass. The channel's atoms with one, two and three bonds to O or N number 2, 6 and 1 at interface 1, and 2, 6 and 1 at interface 2. The cell is one of 48 networks that were annealed by switching bonds under a model of springs, with eight H atoms on chosen sorts of site. The learned potential PET-MAD relaxed the lowest, and r²SCAN chose among eight for a low energy, a clean gap, a small field in the channel and a usual density. The first choice broke bonds as it aged, and this is a later one. The cell was aged until 47 anneals and pushes with PET-MAD proposed nothing that r²SCAN put 0.01 eV lower. r²SCAN then relaxed its atoms and its period. A real interface has many local structures, and this is only one.", "method": "Plane-wave PAW DFT in our DFT code, with waves that fade out about a cutoff of 510 eV and end at 561, the one k-point (¼, ¼, ¼) and 0.01 eV of Gaussian smearing. A model of springs sketched routes for this step, with its possible partners and the sides from which they meet. PET-MAD and another learned potential followed those, and proposed 4 routes. The meta-GGA r²SCAN took a single point at each one's top, and relaxed the ends of each, with all atoms free in a fixed lattice. It ran a climbing-image nudged elastic band of five inner images on 1 of them. The values in the screened hybrid HSE06 and the double range-separated hybrid HISS are single points on r²SCAN's structures. A charge's periodic images are removed by this study's own solution of Komsa and Pasquarello's model for layered dielectrics. A band edge is the bulk's in the same functional, lined up by the potential in its layer. Every functional's start, top and end were solved with a search for lower electronic states. This is one step at one site of one model, and another mechanism can be lower. The energies have no vibrations, tunnelling or temperature.", "known_errors": "Against 10 measured activation energies of H₂'s reaction with dangling bonds and of the H's loss, with zero-point terms, HSE06 was 0.35 eV off on average (16% of their size). That missed our marks, but beat predicting no change between like cases. The others' mean misses were: HISS 0.36 eV (17%), r²SCAN 0.39 eV (18%). At the Si and Ge of a channel, its barriers counted from H₂ in the gas were on average 0.33 eV too low (21%), and its energies to free an H atom 0.48 eV too high (18%). Some of the measured barriers count from H₂ dissolved in the oxide, which could move that first error by 0.1 eV (6%) either way. Those are all in Si, SiGe, SiC or SiO₂, and no other material's, passivant's or step's energy was checked. In 162 cases drawn at random, a wider search from another seed found a top over 0.1 eV lower in r²SCAN for 11, by up to 1.05 eV (65% of its barrier). In 124 cases, VASP's r²SCAN barrier on the same structures differed by 0.01 eV on average (0.9%).", "notes": ["The hybrids' values are single points on r²SCAN's path.", "In HSE06, HISS and r²SCAN throughout the step a carrier stays in the stack's own bands, or on atoms further from the site, so the reacting atoms have another charge than the cell's, and the energies have no correction."], "conventions": "The reaction energy is the end's less the start's. Each is this route's own local minimum, with the reactants or the products side by side, and their lowest form can lie well under it. Atoms keep their numbers in the clean stack, but for added ones and the site's own H, which follow those, and z runs across the layers. Each near atom is given in one periodic image, so a bond may cross the cell's edge. An IAO charge is an atom's charge in our DFT code's intrinsic atomic orbitals. This thin cell's gap is wider than the bulk's, so it can hold a carrier on atoms that it would leave in a thick layer.", "bonds_in_r²SCAN": {"broken": ["Si2–Si8"], "formed": ["Si2–H245"]}, "barrier_eV": {"HSE06": 1.7, "HISS": 1.85, "r²SCAN": 1.64}, "reverse_barrier_eV": {"HSE06": 0.27, "HISS": 0.33, "r²SCAN": 0.24}, "reaction_energy_eV": {"HSE06": 1.43, "HISS": 1.52, "r²SCAN": 1.4}, "agreement_of_the_functionals": {"spread_of_the_barrier": "0.21 eV, or 12% of HSE06's barrier", "all_give_the_reaction_energy_one_sign": true}, "paths": {"r²SCAN": {"distance_along_it_angstrom": [0.0, 0.45, 0.87, 1.25, 1.68, 2.09, 2.57], "uncorrected_energy_eV": [0.0, 0.11, 0.53, 1.25, 1.64, 1.49, 1.4], "lengths_angstrom": {"Si2–Si8": [2.43, 2.41, 2.46, 2.7, 2.97, 3.18, 3.3], "Si2–H245": [3.14, 2.86, 2.46, 2.16, 1.88, 1.65, 1.58]}}}, "hydrogen's_vibrations_in_r²SCAN": {"moving_atoms_with_all_others_held": ["H245"], "harmonic_modes_per_cm": {"start": [583, 684, 2239], "top": ["488i", 595, 1897], "end": [537, 615, 1788]}, "zero_point_energy_to_add_eV": {"barrier": {"H": -0.063, "D": -0.044}, "reverse_barrier": {"H": -0.028, "D": -0.02}, "reaction_energy": {"H": -0.035, "D": -0.025}}}, "rates": {"about": "Estimates as (kT/h) exp(−barrier/kT), with any zero-point term above, and with no entropy or tunnelling. They are for atoms that already lie as at that end, so the supply of a reactant isn't in them. A barrier under 0.15 eV has none, nor has a path with no top between its ends, or an end that is held or that lies over a dip. The isotope ratio is from the harmonic partition functions of the modes above. An error of 0.1 eV is a factor of 18 at 125 °C, and of 6 at 400 °C.", "forward at 125 °C": {"log10_per_second": {"HSE06": -7.8, "HISS": -9.7, "r²SCAN": -7.0}, "spread_in_decades": 2.7, "rate_over_that_with_D_for_every_moving_H": 1.9}, "forward at 400 °C": {"log10_per_second": {"HSE06": 0.9, "HISS": -0.2, "r²SCAN": 1.3}, "spread_in_decades": 1.5, "rate_over_that_with_D_for_every_moving_H": 1.6}, "reverse at 125 °C": {"log10_per_second": {"HSE06": 9.9, "HISS": 9.1, "r²SCAN": 10.2}, "spread_in_decades": 1.1, "rate_over_that_with_D_for_every_moving_H": 1.4}, "reverse at 400 °C": {"log10_per_second": {"HSE06": 11.3, "HISS": 10.9, "r²SCAN": 11.6}, "spread_in_decades": 0.7, "rate_over_that_with_D_for_every_moving_H": 1.4}}, "electrons_in_HSE06": {"gap of Si, eV": 1.13, "start": {"iao_charges": {"H245": -0.09, "Si8": 0.1, "Si2": 0.44}, "hirshfeld_spins": {"Si22": 0.01, "Si39": 0.01, "Si44": 0.01, "Si48": 0.01}}, "top": {"iao_charges": {"H245": -0.05, "Si8": -0.03, "Si2": 0.51}, "hirshfeld_spins": {"Si8": 0.01, "Si22": 0.01, "Si39": 0.01, "Si44": 0.01}}, "end": {"iao_charges": {"H245": -0.14, "Si8": -0.01, "Si2": 0.64}, "hirshfeld_spins": {"Si22": 0.01, "Si39": 0.01, "Si52": 0.01, "Si60": 0.01}}}, "ends_in_r²SCAN": {"start": [{"atom": "H245", "bonds_angstrom": {"Si8": 1.476}}, {"atom": "Si8", "bonds_angstrom": {"H245": 1.476, "Si16": 2.365, "Si17": 2.379, "Si2": 2.432}, "bond_angles_degrees": [104.2, 106.8, 109.7, 110.1, 111.2, 114.7]}, {"atom": "Si2", "bonds_angstrom": {"N144": 1.753, "Si11": 2.37, "Si10": 2.392, "Si8": 2.432}, "bond_angles_degrees": [101.2, 103.2, 107.5, 108.6, 115.2, 119.8]}], "end": [{"atom": "H245", "bonds_angstrom": {"Si2": 1.583, "Si8": 1.721}, "bond_angles_degrees": [173.6]}, {"atom": "Si8", "bonds_angstrom": {"H245": 1.721, "Si16": 2.369, "Si17": 2.387}, "bond_angles_degrees": [94.4, 96.6, 103.7]}, {"atom": "Si2", "bonds_angstrom": {"H245": 1.583, "N144": 1.722, "Si11": 2.351, "Si10": 2.373}, "bond_angles_degrees": [100.4, 100.6, 101.4, 111.6, 113.2, 124.8]}]}, "near_atoms_in_r²SCAN_angstrom": {"start": {"H245": [-1.24, 0.13, -0.47], "Si8": [-0.83, -0.02, 0.94], "Si2": [1.6, -0.06, 0.85], "N144": [2.29, -0.39, -0.72], "Si192": [1.81, -1.08, -2.24], "O242": [-0.84, 2.43, -1.83], "O244": [-2.33, -1.38, -1.88], "Si16": [-1.56, 1.85, 2.2], "Si17": [-1.68, -1.96, 2.02], "N160": [1.18, 0.16, -3.27], "N152": [0.97, -2.53, -2.24], "Si10": [2.14, 1.98, 1.98], "Si11": [2.16, -1.85, 2.31], "Si208": [-3.55, -0.36, -1.51], "O226": [-3.18, 1.13, -2.01], "Si181": [-2.05, 1.98, -2.83], "O240": [-3.95, -0.35, 0.05], "Si19": [0.33, 1.92, 3.56], "Si20": [0.16, -2.05, 3.54], "Si198": [3.85, -0.12, -1.46], "Si9": [-1.61, 3.82, 0.93], "Si205": [-2.04, -2.12, -3.29], "Si1": [2.32, -3.8, 1.09], "O225": [5.02, -0.04, -0.39]}, "top, those over 0.1 Å from the start": {"H245": [0.0, 0.0, 0.0], "Si8": [-1.3, 0.01, 0.82]}, "end, those over 0.1 Å from the start": {"H245": [0.29, -0.08, 0.71], "Si8": [-1.43, 0.03, 0.67], "Si2": [1.86, -0.06, 0.87]}}, "other_routes_in_r²SCAN": ["Its end relaxed to the start's bonds, or most of the way.", "Its end relaxed to the start's bonds, or most of the way."], "run_times": ["r²SCAN relaxation in our DFT code (244 atoms): 43 s on 16 vCPUs (AMD EPYC).", "r²SCAN single point with a search for lower states in our DFT code, 4 runs (244 atoms): 87 to 259 s each on 16 vCPUs (AMD EPYC, Intel Xeon).", "sketches of the reaction's routes from a model of springs: 4 s on 2 vCPUs (AMD EPYC).", "searches for saddles and their ends with a learned potential, and not DFT (244 atoms): 13 s on one shared H100.", "r²SCAN single point in our DFT code, 4 runs (244 atoms): 53 to 177 s each on 16 vCPUs (AMD EPYC, Intel Xeon).", "r²SCAN relaxation of a reaction's end in our DFT code, 7 runs (244 atoms): 127 to 1,107 s each on 16 vCPUs (AMD EPYC, Intel Xeon).", "search of the reaction's routes with the learned potential PET-MAD (244 atoms): 830 s on 16 vCPUs (AMD EPYC).", "r²SCAN elastic band in our DFT code (244 atoms): 1,397 s on 16 vCPUs (AMD EPYC).", "HSE06 single point with a search for lower states in our DFT code, 4 runs (244 atoms): 29 to 39 s each on one H100.", "HISS single point with a search for lower states in our DFT code, 4 runs (244 atoms): 45 to 69 s each on one H100.", "r²SCAN displacements of hydrogen in our DFT code, 3 runs (244 atoms): 346 to 785 s each on 16 vCPUs (AMD EPYC, Intel Xeon)."]}